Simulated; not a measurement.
{"formula": "TiMnFeGa", "space_group": "F-43m", "property": "plasma frequency and Fermi velocity", "method": {"name": "r²SCAN", "program": "The DFT code and BoltzTraP2 26.3.1", "known_error": "In our tests on 28 metals, its plasma frequencies missed the measured ones by 13% in the median and were mostly too high, most of all in the magnets Fe and FeSn, at 1.7 and 2.6 times the measured."}, "notes": ["BoltzTraP2 interpolated the bands from 145 irreducible k-points. The sums over the Fermi surface are at 300 K, without spin–orbit coupling. The plasma frequency is Drude's, unscreened. All electrons are taken to have one mean free path λ, which isn't calculated. Correlations that make electrons heavier are left out.", "These are the figures of the magnetic order that is given, and can change much with that order.", "The remaining notes are on the crystal's structure and ground state.", "r²SCAN puts the magnetic metals Cr, Fe and Co too low in energy beside many of their compounds, so one that has been made can seem unstable, most of all where that element is among its competing phases.", "r²SCAN can give a metal moments that are too large, or that the real one lacks, and can choose the wrong order."], "structure": {"cell": {"a": 6.027}, "sites": [["Ti", "4a", 0, 0, 0], ["Mn", "4c", 0.25, 0.25, 0.25], ["Fe", "4d", 0.75, 0.75, 0.75], ["Ga", "4b", 0.5, 0.5, 0.5]], "relaxed_in": "r²SCAN", "starting_structure": "a calculated one from the Open Quantum Materials Database"}, "values": {"plasma_frequency_eV": 4.39, "rms_fermi_velocity_1e5_m_per_s": 4.47, "resistivity_times_mean_free_path_1e-16_ohm_m2": 12.8, "spin_polarisation_of_current_percent": 71}, "ground_state": {"method": "r²SCAN", "program": "dft", "energy_above_hull_meV_per_atom": 37, "magnetic_order": "ferrimagnetic"}, "notes_on_the_results": {"notes": ["The mean plasma frequency is 4.05 eV for the majority spin and 1.68 eV for the minority spin, which add in squares. In these sums the two spins have 0.24 and 0.26 states per eV and atom, with root-mean-square velocities of 5.99 and 2.36 × 10⁵ m/s. With one relaxation time, the current's spin polarisation is 71%, in favour of the majority spin."]}, "run_times": {"this_property": ["r²SCAN single point with band energies, 3 runs (4 atoms, 16×16×16 k-mesh, spin-polarised): from 14 s (bands at 145 k-points) to 44 s (bands at 320 k-points) on 4 vCPUs (AMD EPYC), summing to 83 s.", "BoltzTraP2, band interpolation and Boltzmann transport, 2 runs (4 atoms, 7 bands): 10 s (56 irreducible k-points) and 10 s (145 irreducible k-points) on 4 vCPUs (Intel Xeon).", "Together these used 6.9 vCPU-minutes."]}}